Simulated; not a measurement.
{"formula": "Ca2GaGeN", "space_group": "P2_1/m", "property": "electronic permittivity and Born charges", "method": {"name": "HSE06 perturbation theory, with the ions held, on the structure from r²SCAN", "program": "dft", "known_error": "In our tests of HSE06 on 19 crystals without moments, the electronic permittivity was typically 2% from the measured one, and at worst 35% too low."}, "notes": ["The structure's stability wasn't tested in HSE06."], "caution": "Some of these results are doubtful; see the notes after them.", "structure": {"cell": {"a": 6.644, "b": 3.91, "c": 8.175, "beta": 108.13}, "sites": [["Ca", "2e", 0.1799, 0.25, 0.3725], ["Ca", "2e", 0.1942, 0.25, 0.9673], ["Ga", "2e", 0.5327, 0.25, 0.7516], ["Ge", "2e", 0.6879, 0.25, 0.3017], ["N", "2e", 0.8307, 0.25, 0.8303]], "relaxed_in": "r²SCAN", "starting_structure": "a calculated one, made by putting other elements into a structure from the Materials Project or the Crystallography Open Database and relaxing it with the learned potential PET-OMat"}, "values": {"electronic_permittivity": null, "refractive_index": null, "principal_refractive_indices": null, "birefringence": null, "reflectance_below_the_gap": null, "electronic_polarisability_Å3_per_formula_unit": null, "electronic_permittivity_tensor": null, "born_charges_e": null}, "ground_state": {"method": "r²SCAN", "program": "dft", "energy_above_hull_meV_per_atom": 0, "magnetic_order": "none"}, "notes_on_the_results": {"notes": ["Those differ slightly, which adds to the error of any difference between the runs, and can by itself fail a check.", "The numbers that follow are only as calculated, and are too unsure to count as results. The response to a field didn't converge with the k-points of our usual mesh, and no finer one was run.", "Electronic permittivity ε∞, with the ions held: 12.61 along b, and from 8.23 to 8.92 in the plane of a and c, with a mean of 9.92. Well below the gap and above the vibrations, the mean gives a refractive index of 3.150, and the birefringence is 0.682.", "Born charges in e, as means over directions: Ca1 +2.24, Ca2 +2.45 (principal values +2.07, +2.44 and +2.83), Ga +1.95 (principal values +0.97, +1.50 and +3.37), Ge −2.92 (principal values −4.26, −2.52 and −1.97), N −3.72 (principal values −4.67, −3.25 and −3.25).", "Where the gap without exact exchange is narrow or closed, as it is here, HSE06's electronic permittivity can be far off.", "The remaining notes are on the crystal's structure and ground state.", "In r²SCAN, a gap as narrow as this crystal's is often half the real one, or less."]}, "run_times": {"this_property": ["HSE06 single point (10 atoms, 36 k-points): 13 s on 16 vCPUs (AMD EPYC).", "HSE06 DFPT permittivity and Born charges with their ground state (10 atoms, 36 k-points): 14 min on 16 vCPUs (AMD EPYC).", "r²SCAN DFPT permittivity and Born charges with their ground state (10 atoms, 36 k-points): 51 s on 16 vCPUs (AMD EPYC).", "r²SCAN DFPT permittivity and Born charges with their ground state (10 atoms, 120 k-points, 768-point k-mesh for the density and further k-points of its own for the field's response): 3.0 min on 16 vCPUs (AMD EPYC).", "Together these used 4.9 vCPU-hours."]}}